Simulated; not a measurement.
{"material": "amorphous Si₅₁B₃₂Ge₁₇ oxide", "family": "silicate glasses and oxynitrides", "design": {"base": "Si", "second": "Ge", "second_percent": 17, "third": "B", "third_percent": 32, "fourth": null, "fourth_percent": 0, "nitrogen": 0}, "nominal_atomic_percent": {"B": 11.27, "Ge": 5.99, "O": 64.79, "Si": 17.96}, "method": "The learned potential PET-MAD-S 1.6 cooled 6 melts of about 100 atoms (starting temperature 4100 to 4500 K) at 110 to 120 K/ps, with its pressure corrected to DFT's, to 45% of their starting temperature, and then to 300 K in a few ps. r²SCAN+rVV10 then relaxed each glass's atoms and volume at 0 K. Springs kept the hot anions from pairing. So fast a quench leaves more disorder than a real glass has, and the composition may really crystallise or unmix. VASP then calculated the cells in r²SCAN+rVV10 at one k-point, without spin. A learned potential proposes how the ions follow a strain or a field, and directions in which it slides are pinned. That can leave one cell's modulus a fifth too high. The moduli are Voigt's averages, an upper bound. Neighbours are counted within 1.32 times the cation's usual distance to its three nearest anions, and their means are over the cations. The mean bond length averages each kind of bond's median. The formation energy is from the elements' crystals and molecules, with no correction. The electrons' responses are plain r²SCAN's. The spectrum is of independent electrons on a finer mesh, with the empty bands raised by HSE06's shift. Tauc's line is fitted where α is 30,000 to 100,000 per cm, and no gap is given where it ends well below the cells' lowest transitions. The index is at 633 nm, from ε∞ in a finite field, with that spectrum's dispersion.", "check_against_measurements": {"summary": "Against measurements on dense films and bulk glasses of oxides and oxynitrides, this method's mean error, and its root-mean-square error in a change, were: density 1% low and 5% (45 cases); Young's modulus 18% low and 21% (29 cases); index 1% high and 3% (34 cases); dielectric constant κ 3% low and 37% (76 cases); Tauc gap 13% low and 23% (31 cases, and 1 with no value). Over amorphous materials of all sorts, they were 1% high and 2% for 50 bond lengths, and 1% high and 13% for 53 coordination numbers. No formation energy or thermal conductivity was compared.", "properties": {"density": {"bar": "met", "least_change_taken_as_resolved": "12%"}, "Young's modulus": {"bar": "missed, with an error in a change of 21% (23% among films), against a bar of 11% and 64% for predicting no change", "least_change_taken_as_resolved": "26%"}, "refractive index": {"bar": "missed, with an error in a change of 4.1% among films, against a bar of 3.5% and 19% for predicting no change", "least_change_taken_as_resolved": "7%"}, "dielectric constant κ": {"bar": "missed, with an error in a change of 37% (45% among films), against a bar of 15% and 90% for predicting no change", "least_change_taken_as_resolved": "57%"}, "Tauc gap": {"bar": "missed, with an error in a change of 23%, against a bar of 9% and 39% for predicting no change", "least_change_taken_as_resolved": "26%"}, "mean bond length": {"bar": "missed, with an error in a change of 2.7% among films, against a bar of 2% and 22% for predicting no change", "least_change_taken_as_resolved": "4%"}, "mean coordination number": {"bar": "missed, with an error in a change of 13% (15% among films), against a bar of 10% and 69% for predicting no change", "least_change_taken_as_resolved": "17%"}}}, "density_g_per_cm3": {"mean": 2.359, "standard_error": 0.037, "cells": 6}, "youngs_modulus_gpa": {"mean": 41.89, "standard_error": 0.982, "cells": 6}, "refractive_index": {"mean": 1.488, "standard_error": 0.01, "cells": 4}, "static_dielectric_constant": {"mean": 3.951, "standard_error": 0.172, "cells": 4}, "tauc_gap_ev": {"mean": 6.482, "standard_error": 0.344, "cells": 4}, "mean_coordination": {"mean": 3.679, "standard_error": 0.011, "cells": 6}, "mean_bond_length_angstrom": {"mean": 1.578, "standard_error": 0.002, "cells": 6}, "formation_energy_ev_per_atom": {"mean": -2.604, "standard_error": 0.008, "cells": 6}, "neighbours": {"B": {"O": {"number": 2.971, "median_distance_angstrom": 1.369}}, "Ge": {"O": {"number": 4.056, "median_distance_angstrom": 1.747}}, "O": {"B": {"number": 0.518, "median_distance_angstrom": 1.369}, "Ge": {"number": 0.374, "median_distance_angstrom": 1.747}, "Si": {"number": 1.108, "median_distance_angstrom": 1.619}}, "Si": {"O": {"number": 4.0, "median_distance_angstrom": 1.619}}}, "spectrum": {"note": "Near and below the gap it includes the defect states that so fast a quench leaves.", "photon_energy_ev": [5.5, 6.0, 6.5, 7.0, 7.5, 8.0, 8.5, 9.0, 9.5], "epsilon_2": [0.012, 0.006, 0.017, 0.077, 0.181, 0.363, 0.541, 0.605, 0.691]}, "notes_on_the_results": {"remarks": ["HSE06's highest filled and lowest empty levels at Γ, which may be a defect's, lie 6.48, 4.92, 5.84, 6.73 eV apart in the cells. It puts the six levels on each side of the gap 1.32 eV further apart, on average, than r²SCAN does.", "Tauc's line is fitted to the cells' mean r²SCAN spectrum of independent electrons, raised by that much, where α is 30,000 to 100,000 cm⁻¹. α first reaches 10,000 cm⁻¹ at 6.85 eV and 100,000 cm⁻¹ at 8.15 eV.", "The cells' own indices are 1.478, 1.518, 1.476, 1.480, and those cells' mean density is 2.381 g/cm³."]}, "run_times": ["melt and quench on the learned potential PET-MAD-S 1.6, 6 runs (97 to 102 atoms): 7,337 to 10,898 s each on 4 vCPUs (AMD EPYC).", "r²SCAN+rVV10 relaxation in VASP, 6 runs (97 to 102 atoms): 442 to 2,514 s each on 16 vCPUs (AMD EPYC, Intel Xeon).", "r²SCAN response to a field in VASP, 4 runs (97 to 102 atoms): 820 to 3,049 s each on 16 vCPUs (AMD EPYC, Intel Xeon).", "r²SCAN response to a field in VASP (again, by damped steps, as the Born charges had missed their sum rule), 2 runs (102 atoms): 1,590 to 2,656 s each on 16 vCPUs (AMD EPYC, Intel Xeon).", "r²SCAN+rVV10 force constants in VASP, 4 runs (97 to 102 atoms): 821 to 1,129 s each on 16 vCPUs (AMD EPYC, Intel Xeon).", "r²SCAN+rVV10 elastic constants in VASP, 6 runs (97 to 102 atoms): 1,428 to 2,174 s each on 16 vCPUs (AMD EPYC, Intel Xeon).", "HSE06 levels in VASP, 4 runs (97 to 102 atoms): 151 to 210 s each on 16 vCPUs (AMD EPYC, Intel Xeon).", "r²SCAN optical spectrum in VASP, 4 runs (97 to 102 atoms): 402 to 660 s each on 16 vCPUs (AMD EPYC, Intel Xeon)."]}